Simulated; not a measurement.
{"material": "monolayer MoSSe (Se side down) on As(01-12)", "family": "contacts to monolayer semiconductors", "design": {"channel": "Se-down-MoSSe", "contact": "As", "face": "(01-12)"}, "system": "monolayer MoSSe (Se side down) on As(01-12)", "channel": "MoSSe (Se side down)", "contact": "As", "contact_structure": "arsenic type", "contact_face": "(01-12)", "method": "One unstrained sheet on a slab of the contact, relaxed in r²SCAN+rVV10 by our DFT code, with 0.1 eV of Gaussian smearing, from a structure that the learned potential PET-MAD had chosen and relaxed. The free sheet's HSE06 band edges, with spin–orbit shifts from r²SCAN in VASP, are placed by the electrostatic potential at the sheet's innermost atoms. The values are the cells' weighted mean.", "check_against_measurements": {"summary": "Against published spectra of 18 monolayers on clean conductors (such as those of Bruix et al.), hole barriers were 0.20 eV off (root mean square, and 0.64 at worst), and the change from one channel to another 0.13 eV off, while three monolayer transistors' electron barriers (Xing et al. and Liu et al.) were 0.16 to 0.63 eV under the calculated ones. The change from one contact to another is much less sure: in those spectra it was 0.23 eV off, no better than predicting no change (0.20), and in devices, mostly of thicker flakes that were calculated as one sheet, it was 0.34 eV off against 0.42, a gain that rests on one laboratory's series, with only 5 of 14 large calculated changes measured at half their size or more. One more measured contact gave no result, as its relaxation didn't settle. A later comparison, with one spectrum each of MoSSe, WSSe, PtTe₂, phosphorene, arsenene and PbI₂ (such as that of Sakano et al.), was worse: their hole barriers were 0.38 eV off (0.73 for phosphorene), and a change of channel 0.41 eV, against 0.73 for predicting none. Beyond those, only the dichalcogenides of Mo and W, PtSe₂, InSe and GaSe were compared. The other properties, the metallic compounds and most of the other contacts weren't.", "properties": {"electron barrier": {"bar": "missed, with an error of 0.23 eV in a change of contact in spectra, against 0.20 for predicting no change, though it met the bar in devices and, over all the spectra, for a change of channel", "least_change_taken_as_resolved": "0.45 eV"}, "hole barrier": {"bar": "missed, with an error of 0.23 eV in a change of contact in spectra, against 0.20 for predicting no change, though it met the bar in devices and, over all the spectra, for a change of channel", "least_change_taken_as_resolved": "0.45 eV"}}, "failed": {"a barrier's change between two contacts, against spectra": "an error in a change of 0.23 eV, against a bar of 0.40 and 0.20 for predicting no change, though it beat that against devices"}}, "limits": "This is an ideal, clean and static contact to an undoped sheet, unlike a metal that is evaporated straight onto one. The free sheet's edges are moved rigidly, which leaves out the contact's screening of the gap and the mixing of their states. Barriers read from transistors can be far lower. Only pure Fe, Co and Ni have spin, and no charge density wave is looked for, though a contact's free top layer can relax into one. The sheet can shift one thin slab's work function by up to about 0.3 eV.", "notes": ["its edges are moved with the potential at its middle, so once carriers enter a band that lies on one side, the barriers can be off by about 0.3 eV"], "definitions": "The electron barrier is the sheet's conduction edge less the Fermi level, and the hole barrier the Fermi level less its valence edge. The spacing is between the two facing planes of atoms. The work of separation parts the two without letting either relax.", "free_sheet": {"structure": "Janus 2H", "lattice_A": [3.237, 3.237], "ionisation_energy_eV": 5.588, "electron_affinity_eV": 3.641}, "values": {"electron_barrier_eV": 0.82, "hole_barrier_eV": 1.127, "work_function_of_slab_underside_eV": 4.445, "vacuum_level_change_on_adding_sheet_eV": 0.758, "rigid_work_of_separation_J_per_m2": 0.381, "spacing_between_outer_planes_A": 3.292}, "cells": [{"contact_thickness": "8 planes", "contact_strains": [0.0205, -0.0136], "area_A2": 63.51, "weight": 0.5, "values": {"electron_barrier_eV": 0.654, "hole_barrier_eV": 1.293, "work_function_of_slab_underside_eV": 4.175, "vacuum_level_change_on_adding_sheet_eV": 0.862, "rigid_work_of_separation_J_per_m2": 0.379, "spacing_between_outer_planes_A": 3.283}, "largest_force_eV_per_A": 0.015, "structure_from_learned_potential": {"cell_A": [[-1.618, 8.409, 0.0], [-6.473, -5.606, 0.0], [0.0, 0.0, 28.885]], "symbols": ["Mo", "S", "Se", "Mo", "S", "Se", "Mo", "S", "Se", "Mo", "S", "Se", "Mo", "S", "Se", "Mo", "S", "Se", "Mo", "S", "Se", "As", "As", "As", "As", "As", "As", "As", "As", "As", "As", "As", "As", "As", "As", "As", "As", "As", "As", "As", "As", "As", "As", "As", "As", "As", "As", "As", "As", "As", "As", "As", "As"], "positions_A": [[-10.573, -2.889, 20.353], [-10.57, -1.019, 21.881], [-10.567, -1.021, 18.67], [-12.189, -0.084, 20.352], [-12.191, 1.784, 21.883], [-12.188, 1.785, 18.67], [-8.949, -0.085, 20.35], [-8.954, 1.783, 21.883], [-8.952, 1.785, 18.669], [-10.571, 2.716, 20.353], [-10.572, 4.586, 21.882], [-10.57, 4.586, 18.672], [-5.717, -0.084, 20.352], [-5.718, 1.784, 21.885], [-5.718, 1.786, 18.671], [-7.335, 2.718, 20.354], [-7.335, 4.588, 21.884], [-7.332, 4.585, 18.671], [-8.95, 5.523, 20.352], [-8.953, 7.391, 21.884], [-8.947, 7.389, 18.669], [0.291, 0.252, 15.238], [-2.935, -2.54, 15.236], [-2.133, 3.057, 15.239], [-5.366, 0.262, 15.236], [-2.17, 0.574, 15.222], [-5.394, -2.216, 15.225], [-4.591, 3.387, 15.225], [-1.355, 6.183, 15.222], [-1.704, 5.883, 12.791], [-4.94, 3.08, 12.791], [-2.513, 0.276, 12.791], [-5.749, -2.526, 12.791], [-2.573, -2.228, 12.797], [-5.81, -5.031, 12.797], [-5.0, 0.575, 12.797], [-1.764, 3.378, 12.797], [-1.789, 3.356, 9.497], [-5.026, 0.553, 9.497], [-2.598, -2.25, 9.497], [-5.835, -5.053, 9.497], [-4.277, 3.654, 9.458], [-7.513, 0.851, 9.458], [-5.086, -1.952, 9.458], [-1.849, 0.851, 9.458], [-1.874, 0.83, 7.048], [-5.111, -1.973, 7.048], [-4.302, 3.633, 7.048], [-7.538, 0.83, 7.048], [-4.362, 1.128, 7.0], [-1.125, 3.931, 7.0], [-5.171, -4.478, 7.0], [-1.934, -1.675, 7.0]]}, "structure_after_dft": {"cell_A": [[-1.618, 8.409, 0.0], [-6.473, -5.606, 0.0], [0.0, 0.0, 28.885]], "symbols": ["Mo", "S", "Se", "Mo", "S", "Se", "Mo", "S", "Se", "Mo", "S", "Se", "Mo", "S", "Se", "Mo", "S", "Se", "Mo", "S", "Se", "As", "As", "As", "As", "As", "As", "As", "As", "As", "As", "As", "As", "As", "As", "As", "As", "As", "As", "As", "As", "As", "As", "As", "As", "As", "As", "As", "As", "As", "As", "As", "As"], "positions_A": [[-10.572, -2.879, 20.265], [-10.567, -1.008, 21.784], [-10.564, -1.015, 18.576], [-12.186, -0.074, 20.258], [-12.19, 1.793, 21.783], [-12.183, 1.796, 18.566], [-8.946, -0.076, 20.258], [-8.949, 1.791, 21.783], [-8.955, 1.793, 18.568], [-10.57, 2.726, 20.265], [-10.567, 4.597, 21.785], [-10.573, 4.592, 18.578], [-5.713, -0.073, 20.255], [-5.718, 1.793, 21.782], [-5.717, 1.799, 18.564], [-7.334, 2.73, 20.257], [-7.332, 4.598, 21.78], [-7.33, 4.598, 18.563], [-8.948, 5.532, 20.257], [-8.947, 7.399, 21.78], [-8.946, 7.4, 18.561], [0.297, 0.255, 15.287], [-2.939, -2.541, 15.284], [-2.128, 3.063, 15.284], [-5.368, 0.257, 15.287], [-2.159, 0.583, 15.192], [-5.395, -2.217, 15.192], [-4.586, 3.389, 15.192], [-1.35, 6.189, 15.192], [-1.704, 5.883, 12.762], [-4.94, 3.08, 12.762], [-2.513, 0.276, 12.762], [-5.749, -2.526, 12.762], [-2.573, -2.228, 12.832], [-5.81, -5.031, 12.832], [-5.0, 0.575, 12.832], [-1.764, 3.378, 12.832], [-1.789, 3.356, 9.687], [-5.026, 0.553, 9.687], [-2.598, -2.25, 9.687], [-5.835, -5.053, 9.687], [-4.277, 3.654, 9.553], [-7.513, 0.851, 9.553], [-5.086, -1.952, 9.553], [-1.849, 0.851, 9.553], [-1.874, 0.83, 7.128], [-5.111, -1.973, 7.128], [-4.302, 3.633, 7.128], [-7.538, 0.83, 7.128], [-4.362, 1.128, 7.177], [-1.125, 3.931, 7.177], [-5.171, -4.478, 7.177], [-1.934, -1.675, 7.177]]}}, {"contact_thickness": "10 planes", "contact_strains": [0.0205, -0.0136], "area_A2": 63.51, "weight": 0.5, "values": {"electron_barrier_eV": 0.986, "hole_barrier_eV": 0.961, "work_function_of_slab_underside_eV": 4.716, "vacuum_level_change_on_adding_sheet_eV": 0.654, "rigid_work_of_separation_J_per_m2": 0.384, "spacing_between_outer_planes_A": 3.302}, "largest_force_eV_per_A": 0.013, "structure_from_learned_potential": {"cell_A": [[-1.618, 8.409, 0.0], [-6.473, -5.606, 0.0], [0.0, 0.0, 31.761]], "symbols": ["Mo", "S", "Se", "Mo", "S", "Se", "Mo", "S", "Se", "Mo", "S", "Se", "Mo", "S", "Se", "Mo", "S", "Se", "Mo", "S", "Se", "As", "As", "As", "As", "As", "As", "As", "As", "As", "As", "As", "As", "As", "As", "As", "As", "As", "As", "As", "As", "As", "As", "As", "As", "As", "As", "As", "As", "As", "As", "As", "As", "As", "As", "As", "As", "As", "As", "As", "As"], "positions_A": [[-6.482, 5.393, 23.23], [-6.48, 7.263, 24.758], [-6.476, 7.261, 21.547], [-8.098, 8.2, 23.228], [-8.102, 10.067, 24.761], [-8.098, 10.07, 21.545], [-4.859, 8.197, 23.226], [-4.862, 10.065, 24.759], [-4.863, 10.067, 21.545], [-6.482, 10.997, 23.231], [-6.479, 12.869, 24.758], [-6.479, 12.866, 21.55], [-1.626, 8.201, 23.228], [-1.629, 10.068, 24.761], [-1.627, 10.071, 21.545], [-3.245, 11.003, 23.228], [-3.244, 12.872, 24.758], [-3.239, 12.872, 21.543], [-4.859, 13.806, 23.226], [-4.863, 15.673, 24.759], [-4.857, 15.674, 21.542], [0.255, 0.222, 18.114], [-2.987, -2.577, 18.113], [-2.176, 3.025, 18.112], [-5.411, 0.227, 18.115], [-2.181, 0.566, 18.029], [-5.421, -2.235, 18.029], [-4.612, 3.368, 18.026], [-1.371, 6.175, 18.03], [-1.704, 5.883, 15.544], [-4.94, 3.08, 15.544], [-2.513, 0.276, 15.544], [-5.749, -2.526, 15.544], [-2.573, -2.228, 15.54], [-5.81, -5.031, 15.54], [-5.0, 0.575, 15.54], [-1.764, 3.378, 15.54], [-1.789, 3.356, 12.642], [-5.026, 0.553, 12.642], [-2.598, -2.25, 12.642], [-5.835, -5.053, 12.642], [-4.277, 3.654, 12.482], [-7.513, 0.851, 12.482], [-5.086, -1.952, 12.482], [-1.849, 0.851, 12.482], [-1.874, 0.83, 9.81], [-5.111, -1.973, 9.81], [-4.302, 3.633, 9.81], [-7.538, 0.83, 9.81], [-4.362, 1.128, 9.744], [-1.125, 3.931, 9.744], [-5.171, -4.478, 9.744], [-1.934, -1.675, 9.744], [-3.578, 6.712, 7.21], [-6.814, 3.909, 7.21], [-4.387, 1.106, 7.21], [-1.15, 3.909, 7.21], [-4.447, -1.399, 7.0], [-1.21, 1.404, 7.0], [-6.875, 1.404, 7.0], [-3.638, 4.207, 7.0]]}, "structure_after_dft": {"cell_A": [[-1.618, 8.409, 0.0], [-6.473, -5.606, 0.0], [0.0, 0.0, 31.761]], "symbols": ["Mo", "S", "Se", "Mo", "S", "Se", "Mo", "S", "Se", "Mo", "S", "Se", "Mo", "S", "Se", "Mo", "S", "Se", "Mo", "S", "Se", "As", "As", "As", "As", "As", "As", "As", "As", "As", "As", "As", "As", "As", "As", "As", "As", "As", "As", "As", "As", "As", "As", "As", "As", "As", "As", "As", "As", "As", "As", "As", "As", "As", "As", "As", "As", "As", "As", "As", "As"], "positions_A": [[-6.481, 5.443, 23.089], [-6.477, 7.313, 24.609], [-6.473, 7.31, 21.399], [-8.095, 8.248, 23.083], [-8.099, 10.114, 24.608], [-8.094, 10.118, 21.39], [-4.856, 8.245, 23.083], [-4.858, 10.113, 24.608], [-4.864, 10.115, 21.392], [-6.48, 11.048, 23.089], [-6.476, 12.918, 24.61], [-6.481, 12.916, 21.402], [-1.623, 8.247, 23.081], [-1.627, 10.114, 24.607], [-1.626, 10.118, 21.388], [-3.243, 11.05, 23.082], [-3.24, 12.918, 24.605], [-3.238, 12.918, 21.387], [-4.857, 13.853, 23.081], [-4.857, 15.72, 24.605], [-4.856, 15.72, 21.385], [0.269, 0.228, 18.092], [-2.968, -2.571, 18.087], [-2.158, 3.03, 18.09], [-5.397, 0.233, 18.09], [-2.173, 0.565, 18.014], [-5.412, -2.236, 18.013], [-4.601, 3.367, 18.012], [-1.366, 6.174, 18.015], [-1.704, 5.883, 15.553], [-4.94, 3.08, 15.553], [-2.513, 0.276, 15.553], [-5.749, -2.526, 15.553], [-2.573, -2.228, 15.551], [-5.81, -5.031, 15.551], [-5.0, 0.575, 15.551], [-1.764, 3.378, 15.551], [-1.789, 3.356, 12.757], [-5.026, 0.553, 12.757], [-2.598, -2.25, 12.757], [-5.835, -5.053, 12.757], [-4.277, 3.654, 12.556], [-7.513, 0.851, 12.556], [-5.086, -1.952, 12.556], [-1.849, 0.851, 12.556], [-1.874, 0.83, 9.905], [-5.111, -1.973, 9.905], [-4.302, 3.633, 9.905], [-7.538, 0.83, 9.905], [-4.362, 1.128, 9.865], [-1.125, 3.931, 9.865], [-5.171, -4.478, 9.865], [-1.934, -1.675, 9.865], [-3.578, 6.712, 7.385], [-6.814, 3.909, 7.385], [-4.387, 1.106, 7.385], [-1.15, 3.909, 7.385], [-4.447, -1.399, 7.219], [-1.21, 1.404, 7.219], [-6.875, 1.404, 7.219], [-3.638, 4.207, 7.219]]}}], "notes_on_the_results": {"notes": ["the sheet is polar, so its ionisation energy and affinity are those of the side that faces the contact; on the free sheet's far side the vacuum level differs from that side's by +0.74 eV, in r²SCAN"]}, "run_times": ["starting structure from the learned potential PET-MAD, 2 runs (53 to 61 atoms): 33 to 37 s each on 16 vCPUs (AMD EPYC).", "r²SCAN+rVV10 relaxation in our DFT code, 2 runs (53 to 61 atoms): 596 to 2,281 s each on 16 vCPUs (AMD EPYC, Intel Xeon).", "r²SCAN+rVV10 single point in our DFT code, 2 runs (53 to 61 atoms): 107 to 145 s each on 16 vCPUs (AMD EPYC).", "r²SCAN+rVV10 single points on the whole and its two parts in our DFT code, 2 runs (53 to 61 atoms): 151 to 627 s each on 16 vCPUs (AMD EPYC, Intel Xeon)."]}